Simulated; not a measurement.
{"formula": "RbBiSiS4", "space_group": "P2_1/c", "property": "surface energy and band edges", "of": {"face": "(1 0 -2)", "termination": "Bi, with 2 S at 0.18 Å beneath it as cut"}, "method": {"name": "r²SCAN+rVV10 on a slab, with HSE06 for the band edges that are marked so", "program": "dft", "known_error": "In our tests on ten faces, ionisation energies were on average 0.4 eV off in HSE06 and 0.8 in r²SCAN, and up to 1.1 and 1.7 too low (MgO), and seven faces' affinities 0.3 and 0.4 eV off on average, and up to 0.9 and 1.2; the surface energy is untested."}, "notes": ["The cut breaks 6.5 Bi–S (2.76 to 3.14 Å) and 3.2 Rb–S (3.38 Å) bonds per nm², for the two new faces together.", "The slab is bare and stoichiometric. A learned potential (PET-OMat) chose its cut and starting positions, from which r²SCAN+rVV10 relaxed it, with its middle held. A reconstruction may have been missed.", "The remaining notes are on the crystal's structure and ground state.", "Without spin–orbit coupling, the gap in r²SCAN+rVV10 of a compound of Pb, Bi or Po can be far wider than the real one, as it is in PbTe and Bi₂Te₃.", "With spin–orbit coupling a gap in r²SCAN+rVV10 is usually too narrow, so it needn't be nearer the real one than the gap without."], "structure": {"cell": {"a": 6.47, "b": 6.731, "c": 17.745, "beta": 108.33}, "sites": [["Rb", "4e", 0.219, 0.2534, 0.4655], ["Bi", "4e", 0.2617, 0.2051, 0.2226], ["Si", "4e", 0.2971, 0.7304, 0.8412], ["S", "4e", 0.0944, 0.7555, 0.414], ["S", "4e", 0.0978, 0.685, 0.7205], ["S", "4e", 0.4775, 0.5065, 0.1351], ["S", "4e", 0.4914, 0.509, 0.3557]], "relaxed_in": "r²SCAN+rVV10", "starting_structure": "a measured one from the Crystallography Open Database", "slab": {"atoms": 84, "thickness_A": 17.8, "surface_cell": {"a": 6.73, "b": 18.38, "gamma": 90.0}}}, "values": {"surface_energy_J_per_m2": 0.28, "ionisation_energy_eV": 5.7, "electron_affinity_eV": 3.42, "ionisation_energy_hse06_eV": 5.99, "electron_affinity_hse06_eV": 3.28, "gap_at_face_eV": 2.27, "tensile_surface_stress_averaged_over_directions_N_per_m": 0.0, "outer_atoms_move_out_from_slab_middle_A": {"Bi": -0.33}}, "ground_state": {"method": "r²SCAN+rVV10", "program": "dft", "energy_above_hull_meV_per_atom": 0, "magnetic_order": "none"}, "notes_on_the_results": {"notes": ["The values leave out spin–orbit coupling, which takes the crystal's gap from 2.27 to 1.83 eV, and can move both band edges."]}, "run_times": {"this_property": ["The learned potential PET-OMat, first guess at the structure, which DFT may not use (28 atoms): 10 s on 4 vCPUs (AMD EPYC).", "The learned potential PET-OMat, screening and relaxations of candidate slabs, 3 runs (at most 128 atoms): from 90 s (1 face) to 8.1 min (13 faces) on 16 vCPUs, summing to 11 min.", "r²SCAN+rVV10 relaxation in a fixed cell, 6 runs (cell with vacuum): from 21 s (28 atoms, 9 k-points, 5 steps) to 66 s (56 atoms, 3 k-points, 7 steps) on 16 vCPUs, summing to 4.9 min.", "r²SCAN+rVV10 single point, 11 runs: from 10 s (28 atoms, 24 k-points) to 72 s (84 atoms, 8 k-points, cell with vacuum) on 16 vCPUs, summing to 5.6 min.", "r²SCAN+rVV10 single point (28 atoms, 4 k-points, cell with vacuum): 33 s on 4 vCPUs (Intel Xeon).", "r²SCAN+rVV10 single point with band energies, 4 runs: from 10 s (28 atoms, 18 k-points, bands at 1 k-point) to 3.2 min (84 atoms, 8 k-points, bands at 17 k-points, cell with vacuum) on 16 vCPUs (Intel Xeon), summing to 6.6 min.", "r²SCAN+rVV10 single point with band energies (28 atoms, 12 k-points, bands at 1 k-point): 27 s on 4 vCPUs (Intel Xeon).", "HSE06 single point with band energies (28 atoms, 18 k-points, bands at 3 k-points): 39 s on 32 vCPUs (Intel Xeon).", "HSE06 single point, 3 runs (cell with vacuum): from 33 s (28 atoms, 4 k-points) to 1.9 min (56 atoms, 2 k-points) on 16 vCPUs (Intel Xeon), summing to 3.7 min.", "Together these used 9.0 vCPU-hours.", "These runs were for 3 cuts of its faces together."]}}